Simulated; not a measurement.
{"formula": "CaYZn2", "space_group": "Fm-3m", "property": "plasma frequency and Fermi velocity", "method": {"name": "r²SCAN", "program": "The DFT code and BoltzTraP2 26.3.1", "known_error": "In our tests on 28 metals, its plasma frequencies missed the measured ones by 13% in the median and were mostly too high, most of all in the magnets Fe and FeSn, at 1.7 and 2.6 times the measured."}, "notes": ["BoltzTraP2 interpolated the bands from 195 irreducible k-points. The sums over the Fermi surface are at 300 K, without spin–orbit coupling. The plasma frequency is Drude's, unscreened. All electrons are taken to have one mean free path λ, which isn't calculated. Correlations that make electrons heavier are left out."], "values": {"plasma_frequency_eV": 5.03, "rms_fermi_velocity_1e5_m_per_s": 6.01, "resistivity_times_mean_free_path_1e-16_ohm_m2": 12.3}, "structure": {"cell": {"a": 7.181}, "sites": [["Ca", "4a", 0, 0, 0], ["Y", "4b", 0.5, 0.5, 0.5], ["Zn", "8c", 0.25, 0.25, 0.25]], "relaxed_in": "r²SCAN", "starting_structure": "a calculated one from the Materials Project"}, "ground_state": {"method": "r²SCAN", "program": "dft", "energy_above_hull_meV_per_atom": 29, "magnetic_order": "none"}, "notes_on_the_results": {"notes": ["On their own k-mesh, these sums have 0.62 states per eV and atom at the Fermi level."]}, "run_times": {"this_property": ["r²SCAN single point with band energies, 5 runs (4 atoms, 8×8×8 k-mesh): from 7 s (bands at 35 k-points) to 12 s (bands at 320 k-points) on 4 vCPUs (AMD EPYC), summing to 47 s.", "BoltzTraP2, band interpolation and Boltzmann transport, 3 runs (4 atoms, 4 bands): from 8 s (35 irreducible k-points) to 8 s (195 irreducible k-points) on 4 vCPUs (AMD EPYC), summing to 24 s.", "Together these used 4.7 vCPU-minutes."]}}